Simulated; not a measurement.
{"formula": "SrZrWO6", "space_group": "P-31c", "property": "dielectric response", "method": {"name": "r²SCAN perturbation theory, at 0 K", "program": "dft", "known_error": "In our tests against measurements, in r²SCAN, electronic permittivities under 5, in transition metals' compounds, were typically 10% off (4 crystals), and static ones under 20 were 4% off (85, mostly measured at room temperature)."}, "notes": ["The indices and the reflectance, at normal incidence, hold well below the gap and above the vibrations, and the polarisability is by Clausius and Mossotti's relation. A single permittivity is a mean over directions, and the single index and the reflectance follow from the mean electronic permittivity. The principal indices are listed lowest first, and the birefringence is their spread.", "Tensors have x along a and y in the plane of a and b, and a Born tensor is that of the atom at its site's listed position, with a row for each direction of the field.", "The listed frequencies are harmonic, at Γ and transverse, with each degenerate set given once. Stability away from Γ wasn't calculated.", "The values leave out spin–orbit coupling.", "The remaining notes are on the crystal's structure and ground state.", "In a wide-gap oxide of Ti, V, Nb, Ta, Mo or W, the gap in r²SCAN is typically 0 to 15% below the measured edge of absorption, by our tests."], "values": {"static_permittivity": 18.6, "electronic_permittivity": 3.91, "ionic_permittivity": 14.7, "refractive_index": 1.98, "principal_refractive_indices": [1.765, 2.076, 2.076], "birefringence": 0.311, "reflectance_below_the_gap": 0.108, "electronic_polarisability_Å3_per_formula_unit": 15.5, "static_permittivity_tensor": [[22.5, 0, 0], [0, 22.5, 0], [0, 0, 10.9]], "electronic_permittivity_tensor": [[4.31, 0, 0], [0, 4.31, 0], [0, 0, 3.11]], "born_charges_e": [{"site": "Sr", "mean": 2.81, "tensor": [[2.6, -0.18, 0], [0.18, 2.6, 0], [0, 0, 3.23]]}, {"site": "Zr", "mean": 4.91, "tensor": [[6.22, 0, 0], [0, 6.22, 0], [0, 0, 2.28]]}, {"site": "W", "mean": 6.85, "tensor": [[7.96, 0, 0], [0, 7.96, 0], [0, 0, 4.62]]}, {"site": "O", "mean": -2.43, "tensor": [[-3.13, -1.15, -0.05], [-1.09, -2.46, -0.85], [-0.05, -0.75, -1.69]]}], "infrared_active_frequencies_cm-1": [38, 107, 123, 124, 165, 230, 270, 286, 415, 470, 473, 550, 557, 627], "permittivity_that_each_adds": [0.48, 0.33, 1.51, 1.8, 0.0, 0.02, 6.13, 0.76, 2.68, 0.27, 0.05, 0.53, 0.07, 0.05], "other_optical_frequencies_cm-1": [26, 61, 87, 176, 190, 243, 260, 274, 284, 290, 431, 471, 472, 566, 640, 656, 658, 687, 789, 790], "highest_polar_longitudinal_frequency_cm-1": 731}, "structure": {"cell": {"a": 5.379, "c": 10.501}, "sites": [["Sr", "2b", 0, 0, 0], ["Zr", "2c", "1/3", "2/3", 0.25], ["W", "2d", "2/3", "1/3", 0.25], ["O", "12i", 0.0231, 0.3895, 0.6465]], "relaxed_in": "r²SCAN", "starting_structure": "a calculated one from the Alexandria database"}, "ground_state": {"method": "r²SCAN", "program": "dft", "energy_above_hull_meV_per_atom": 105, "magnetic_order": "none"}, "notes_on_the_results": {"notes": ["Of the 14.7 that the ions add to the mean permittivity, 6.13 comes from the vibration at 270 cm⁻¹ (kinetic energy 57% O and 43% Zr), 2.68 from that at 415 cm⁻¹ (95% O) and 1.80 from that at 124 cm⁻¹ (80% Sr). The lowest vibration that adds 0.1 or more is at 38 cm⁻¹ (61% Zr and 37% W), and adds 0.48. The polar vibrations' mean frequency, weighted by what each adds and taken over inverse squares, is 145 cm⁻¹.", "The lowest optical vibration's kinetic energy is 55% W and 44% Zr, and the highest one's 100% O.", "The structure's symmetry forbids piezoelectricity."]}, "run_times": {"this_property": ["r²SCAN DFPT Γ-point phonons, permittivity and Born charges with their ground state (18 atoms, 48 k-points, further k-points of its own for the field's response): 24 s on 16 vCPUs (AMD EPYC)."]}}